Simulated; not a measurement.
{"formula": "FeInF6", "space_group": "P-31c", "property": "magnetocrystalline anisotropy and orbital moments", "method": {"name": "r²SCAN with spin–orbit coupling, in the projected form, by second variation", "program": "dft", "known_error": "On insulators with first-row d³ or high-spin d⁵ ions in our tests, it missed the measured anisotropy by up to 0.35 meV per magnetic atom. On eight of those in the DFT code, second variation missed by up to 0.13 meV, which was half of that crystal's measured value, and gave the wrong sign for one with a tiny anisotropy. r²SCAN has no unique form for spins that can tilt. On 60 random magnets with small cells, in the DFT code but with older PAW data and coarser k-meshes, the spin–orbit part in its multicollinear form, which we trust less, differed from the projected form's by a median of 21%, and had the other sign for 6. In the projected form, second variation came within 10% of self-consistent runs for 56 of the 58 of those that had both."}, "notes": ["These values belong to the calculated collinear order, which may well not be the real one, and another order would have others.", "The anisotropy is for 0 K, and includes the dipolar energy. We haven't tested the orbital moments against measurements.", "The remaining notes are on the crystal's structure and ground state.", "In our tests on five chlorides and bromides, the gap in r²SCAN with a U was up to 1.5 eV too narrow. We have tested no fluoride, whose gap may be several eV too narrow.", "r²SCAN+U can choose the wrong magnetic order, or give one to a crystal that really has none."], "caution": "Some of these results are doubtful; see the notes after them.", "values": {"anisotropy_constant_MJ_per_m3": -0.15, "anisotropy_energy_meV_per_magnetic_atom": -0.1, "easy_plane_at_right_angles_to": "c", "direction_is_clear_of_the_known_error": false, "orbital_moments_μB": {"spins along c": {"Fe": 0.01}, "spins along [1 −1 0]": {"Fe": 0.011}}}, "structure": {"cell": {"a": 5.055, "c": 9.48}, "sites": [["Fe", "2c", "1/3", "2/3", 0.25], ["In", "2b", 0, 0, 0], ["F", "12i", 0.0331, 0.3484, 0.1292]], "relaxed_in": "r²SCAN+U (U = 2.5 eV on Fe)", "starting_structure": "a calculated one from the Alexandria database"}, "ground_state": {"method": "r²SCAN+U", "program": "dft", "energy_above_hull_meV_per_atom": 13, "magnetic_order": "antiferromagnetic"}, "notes_on_the_results": {"notes": ["In the calculated order, spins are parallel out to 5.05 Å, and opposed in all of the Fe–Fe pairs at 5.57 Å and in all at 7.52 Å. The real crystal's pattern can be another.", "Spin–orbit coupling is added to the collinear state by second variation. In r²SCAN the spin moments within atomic spheres are Fe ±4.05, F ±0.09 μB. This calculation leaves out the U, so its moments and gap differ from the ground state's. Without spin–orbit coupling, and on a rough k-mesh, the gap is about 3.0 eV.", "The spins come out lying in the plane at right angles to c. Along c they cost 0.101 meV per magnetic atom more, so K = −0.155 MJ/m³. In our tests on insulators semilocal functionals have missed by as much as this K, so which direction is easiest is in some doubt.", "In meV per magnetic atom, the energy along [1 −1 0] less that along c is made of −0.022 from spin–orbit coupling in second variation and −0.079 from the dipolar fields between the atoms (without a sample's shape). Half the change in each element's spin–orbit energy is Fe −0.006, In −0.008, F −0.008. That splits what two elements cause together equally between them, and would add up to the first part if second order were exact.", "Orbital moments are means over a site's atoms, projected on orthogonalised (Löwdin) atomic orbitals, in second variation, and positive where parallel to the atom's spin.", "The dipolar part is summed over the spin density of the run without spin–orbit coupling. It leaves out each atom's field on itself, taking an atom to be all the points that lie nearest to it. With touching spheres as the atoms, it would be −0.082 meV per magnetic atom, in place of −0.079.", "In its projected form, r²SCAN sees the spin density only along the direction that is being tested, so a tilt of the spins away from that direction has no exchange field.", "The finest k-mesh has 384 points, with a smearing of 0.05 eV. The directions are compared by their free energies at that smearing. The PAW data and the cutoff, of 627 eV, are the defaults of the DFT code."]}, "run_times": {"this_property": ["r²SCAN single point (16 atoms, 48 k-points, spin-polarised): 21 s on 4 vCPUs (Intel Xeon).", "NumPy and SciPy, dipolar sum over the spin density: 18 s on 4 vCPUs (Intel Xeon).", "r²SCAN single point with force-theorem magnetic anisotropy, continued from the converged state (16 atoms, 48 k-points, 384-point k-mesh for the non-self-consistent bands, spin-polarised): 2.3 min on 4 vCPUs (Intel Xeon).", "Together these used 12 vCPU-minutes."]}}